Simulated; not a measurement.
{"material": "amorphous SiO₂/largely crystalline HfO₂ with an oxide layer of Sc, at 3.6×10¹⁴ cations/cm²", "family": "thinner and thicker dipole layers between amorphous silica and largely crystalline hafnia", "design": {"dopant": "Sc", "codopant": null, "share": 50, "cations": 4}, "added_cations_1e14_per_cm2": {"Sc": 3.63}, "method": "Learned potentials made this structure. NEP89 quenched the two films, and PET-MAD relaxed them, and then, with every mass set to 25 u, melted the middle of the stack at 5000 K, held it at 3200 K for 4.5 ps, cooled it to 1400 K in 9 ps and then to 100 K, and relaxed it. r²SCAN at 500 eV (PAW, Γ point, dipole correction) then relaxed it for up to 12 steps, towards 0.12 eV/Å. Atoms tagged 0 stayed where the potentials put them, and those tagged 2 moved as one body. The undoped stacks' and crystalline oxides' values were calculated beforehand in the DFT code, with the same PAW files. A threshold shift is the vacuum step of a blank, which is the same stack with a layer of HfO₂, less this stack's. The blank's layer has as many cations as this one. What HSE06 adds to the blank is taken from a blank with eight. No cell was tested for whether bonds still join the silica to the hafnia.", "check_against_measurements": "At this dose the method failed its check. With La, Al and Y, mean shifts from the blank were 0.165 V off, where predicting no shift gives 0.166, though the three came out in the measured order. From the stack with no layer, which wasn't the check's zero, they were 0.05 V off. The measured values were interpolated or scaled from other doses, and the other elements and quantities are unchecked at this one. Measured with Sc alone, in other stacks: −0.05 V for a whole film of its oxide, with fixed charge taken out (Adachi et al., ECS Transactions 11(4), 157, 2007).", "limits": "There is no silicon channel, gate metal or fixed charge, and the layer was put at the interface by hand. The potentials have no explicit long-range electrostatics. PET-MAD's energies favour large dipoles more than r²SCAN's do, so it probably exaggerates differences between layers. The slab's free faces can set its gap. The melt's height is fixed by an assumed volume for each oxide, which the added thickness mostly repeats.", "note": "This is one small glass. Its step scatters from glass to glass by 0.6 to 1.2 V, depending on the layer, so only the mean of many is a prediction. A state's shares are as the DFT code divides it among the atoms, and another division would give other shares.", "zero_of_the_shifts": "The blank only adds HfO₂ to HfO₂, which should shift nothing, yet its vacuum step lies 0.21 ± 0.05 V from that of the stack with no layer, for an unknown cause. So the zero of these shifts is unsure by about that much, and those from the blank were mostly more negative than the measured ones. This layer's mean shift is negative from the blank and positive from the stack with no layer, so the calculation doesn't show which way it moves a threshold.", "threshold_shift_of_all_cells_V": {"mean": -0.007, "standard_error": 0.067, "cells": 128, "mean_from_the_stack_with_no_layer": 0.206}, "r2SCAN": {"vacuum_step_hafnia_less_silica_eV": -0.581, "slab_gap_eV": 4.009, "highest_filled_state_shares": {"O": 0.95, "Si": 0.0, "Hf": 0.05, "Sc": 0.0}, "lowest_empty_state_shares": {"O": 0.48, "Si": 0.31, "Hf": 0.04, "Sc": 0.16}, "threshold_shift_V": -0.104, "largest_force_left_eV_per_angstrom": 0.113, "dopants": {"Sc": {"effective_coordination_number": 4.31, "oxygen_bond_angstrom": 2.052, "share_of_its_oxygens_on_Si": 0.5, "share_of_its_oxygens_on_Hf": 0.64}}, "Si_O_Si_bridges": 42, "oxygens_on_one_Si": 13, "O_O_bonds": 0}, "structure_from_the_learned_potentials": {"cell_angstrom": [10.5, 10.5, 27.0], "elements": "O O O Si O Si Si Si O O O O O O Si O Si Si O O O O O O Si O Si O O Si Si Si O Si O O O Si Si O O O O O O O O Si O O O Si O Si O O O O O O Si O Si O Si O Si O Si O Si O O O O O O O Hf O O O O O O Hf Hf Hf O Hf O Hf O O Hf O O O O O O O O O O Hf O O Hf O O O O Hf O Hf Hf O O O O Hf O Hf O O Hf O O O Hf Hf O O Hf Hf Hf Hf O Hf Hf O O Hf Sc Sc O O O Sc O O O Sc", "tags": "1010001111111110011110001100010101011111001110111010111000000010011100001121121121221222111112221212112112221122111122222121122111112122222122211111111111", "positions_angstrom": [[5.022, 8.51, 12.271], [4.009, 0.845, 5.632], [1.612, 2.318, 11.972], [4.506, 9.771, 5.747], [3.148, 3.468, 6.099], [2.521, 4.906, 6.696], [4.739, 5.953, 9.021], [9.476, 2.922, 9.078], [6.452, 3.979, 15.164], [9.794, 6.578, 12.057], [7.255, 3.021, 12.72], [0.677, 9.468, 11.804], [4.648, 6.346, 10.627], [8.64, 9.034, 12.605], [4.43, 1.025, 17.241], [4.399, 2.02, 7.992], [7.486, 9.611, 5.938], [4.644, 3.016, 9.265], [5.748, 1.932, 16.352], [4.938, 0.568, 11.845], [9.352, 1.291, 12.467], [7.993, 0.663, 5.797], [10.472, 0.589, 6.181], [8.596, 8.468, 5.524], [5.982, 0.657, 10.599], [7.215, 7.126, 11.507], [9.773, 7.464, 6.08], [3.448, 8.718, 5.036], [9.188, 4.302, 8.209], [3.989, 9.775, 12.105], [3.411, 1.947, 6.694], [8.75, 7.778, 11.54], [0.634, 7.739, 5.19], [1.648, 3.222, 10.582], [2.069, 1.305, 7.352], [2.233, 7.299, 12.165], [9.668, 4.018, 12.688], [8.121, 0.102, 12.604], [0.244, 5.208, 12.28], [8.685, 2.988, 10.471], [2.666, 6.396, 5.988], [0.243, 10.16, 8.577], [9.148, 8.335, 10.056], [3.201, 3.209, 10.052], [1.064, 4.718, 10.946], [9.349, 5.873, 6.007], [5.722, 9.935, 9.585], [1.792, 8.452, 11.158], [1.192, 7.922, 9.742], [8.902, 1.745, 8.075], [5.761, 2.154, 10.06], [9.834, 4.478, 6.72], [5.434, 4.466, 9.042], [8.703, 2.838, 12.089], [0.568, 2.688, 9.459], [1.863, 9.152, 6.876], [10.144, 7.732, 7.656], [6.03, 9.548, 5.165], [9.42, 3.087, 5.915], [0.948, 4.583, 6.869], [9.185, 1.55, 6.475], [3.348, 5.159, 8.053], [5.589, 7.052, 11.807], [7.209, 9.273, 7.501], [2.166, 7.961, 5.761], [7.46, 0.382, 11.144], [10.403, 8.581, 9.013], [5.382, 6.136, 13.148], [1.078, 0.036, 7.237], [4.611, 9.432, 7.344], [5.838, 8.989, 8.299], [5.655, 7.423, 8.687], [0.614, 0.958, 18.068], [0.983, 3.206, 16.102], [1.65, 4.33, 21.912], [5.814, 4.218, 18.09], [8.302, 0.789, 17.974], [4.088, 0.821, 21.962], [9.94, 0.72, 16.378], [1.342, 5.118, 13.493], [1.685, 2.584, 19.955], [8.866, 2.568, 16.276], [1.648, 0.83, 21.908], [6.901, 7.825, 21.913], [5.7, 0.715, 18.332], [5.526, 4.324, 20.439], [0.278, 4.327, 20.437], [8.194, 6.073, 21.537], [8.38, 7.696, 17.988], [7.287, 2.505, 17.743], [0.827, 9.405, 16.415], [1.953, 6.085, 17.877], [6.263, 9.234, 16.159], [4.091, 4.323, 21.963], [5.526, 0.822, 20.44], [9.339, 0.826, 21.964], [3.091, 9.394, 10.797], [1.687, 9.575, 19.954], [8.329, 4.366, 18.006], [9.342, 4.325, 21.962], [4.156, 2.872, 14.174], [0.564, 7.801, 18.371], [9.658, 2.578, 20.147], [8.498, 6.015, 15.935], [0.583, 6.132, 16.369], [8.192, 9.573, 21.538], [9.662, 9.578, 20.149], [4.409, 2.573, 20.149], [7.298, 9.496, 17.77], [3.122, 4.47, 17.864], [6.936, 6.076, 19.953], [9.66, 6.076, 20.143], [3.078, 7.778, 17.759], [4.68, 3.985, 16.246], [5.825, 7.776, 18.318], [9.82, 4.389, 16.621], [8.191, 2.575, 21.539], [4.411, 9.572, 20.146], [6.937, 9.57, 19.956], [6.901, 4.327, 21.909], [1.65, 7.824, 21.906], [1.13, 0.564, 12.866], [1.687, 6.072, 19.95], [9.942, 7.852, 16.701], [0.517, 4.352, 18.324], [4.411, 6.073, 20.146], [0.275, 0.829, 20.439], [3.144, 0.96, 18.421], [3.847, 10.075, 16.644], [5.738, 6.217, 16.197], [2.134, 9.659, 17.879], [1.963, 2.707, 17.88], [9.342, 7.823, 21.959], [7.197, 0.488, 13.835], [0.278, 7.824, 20.434], [5.529, 7.822, 20.439], [2.942, 6.072, 21.535], [2.941, 2.574, 21.538], [4.091, 7.822, 21.963], [7.082, 6.058, 17.804], [2.942, 9.572, 21.537], [6.934, 2.573, 19.956], [6.898, 0.824, 21.909], [4.682, 8.125, 16.429], [6.054, 2.161, 14.069], [6.862, 5.708, 14.563], [8.851, 9.527, 16.247], [2.943, 10.289, 13.231], [3.252, 5.006, 15.265], [3.159, 6.409, 13.679], [3.46, 2.301, 16.559], [3.579, 7.78, 14.89], [0.464, 0.945, 14.654], [2.267, 3.453, 14.433]]}, "structure_after_r2SCAN": {"cell_angstrom": [10.5, 10.5, 27.0], "elements": "O O O Si O Si Si Si O O O O O O Si O Si Si O O O O O O Si O Si O O Si Si Si O Si O O O Si Si O O O O O O O O Si O O O Si O Si O O O O O O Si O Si O Si O Si O Si O Si O O O O O O O Hf O O O O O O Hf Hf Hf O Hf O Hf O O Hf O O O O O O O O O O Hf O O Hf O O O O Hf O Hf Hf O O O O Hf O Hf O O Hf O O O Hf Hf O O Hf Hf Hf Hf O Hf Hf O O Hf Sc Sc O O O Sc O O O Sc", "tags": "1010001111111110011110001100010101011111001110111010111000000010011100001121121121221222111112221212112112221122111122222121122111112122222122211111111111", "positions_angstrom": [[5.108, 8.417, 12.256], [4.009, 0.845, 5.632], [1.618, 2.348, 12.004], [4.506, 9.771, 5.747], [3.148, 3.468, 6.099], [2.521, 4.906, 6.696], [4.737, 5.936, 8.994], [9.433, 2.923, 9.085], [6.512, 3.368, 15.321], [9.833, 6.607, 11.978], [7.255, 3.174, 12.815], [0.76, 9.375, 11.633], [4.651, 6.32, 10.589], [8.714, 9.072, 12.464], [4.232, 0.5, 16.803], [4.399, 2.02, 7.992], [7.486, 9.611, 5.938], [4.61, 3.012, 9.267], [5.517, 1.341, 15.92], [5.026, 0.483, 11.921], [9.34, 1.382, 12.343], [7.993, 0.663, 5.797], [10.472, 0.589, 6.181], [8.596, 8.468, 5.524], [5.976, 0.644, 10.596], [7.266, 7.118, 11.389], [9.773, 7.464, 6.08], [3.448, 8.718, 5.036], [9.188, 4.302, 8.209], [4.062, 9.663, 12.121], [3.411, 1.947, 6.694], [8.78, 7.78, 11.459], [0.634, 7.739, 5.19], [1.603, 3.19, 10.567], [2.069, 1.305, 7.352], [2.256, 7.118, 11.936], [9.632, 4.082, 12.633], [8.202, 0.124, 12.485], [0.23, 5.229, 12.156], [8.575, 3.07, 10.44], [2.666, 6.396, 5.988], [0.243, 10.16, 8.577], [9.196, 8.325, 9.99], [3.147, 3.198, 10.017], [0.988, 4.692, 10.811], [9.349, 5.873, 6.007], [5.706, 9.934, 9.584], [1.891, 8.353, 11.023], [1.296, 7.909, 9.583], [8.902, 1.745, 8.075], [5.67, 2.146, 10.13], [9.834, 4.478, 6.72], [5.425, 4.44, 9.022], [8.663, 2.903, 12.055], [0.499, 2.593, 9.505], [1.863, 9.152, 6.876], [10.144, 7.732, 7.656], [6.03, 9.548, 5.165], [9.42, 3.087, 5.915], [0.948, 4.583, 6.869], [9.185, 1.55, 6.475], [3.348, 5.159, 8.053], [5.668, 6.975, 11.746], [7.209, 9.273, 7.501], [2.166, 7.961, 5.761], [7.487, 0.433, 11.054], [10.451, 8.58, 8.983], [5.471, 5.931, 12.969], [1.078, 0.036, 7.237], [4.611, 9.432, 7.344], [5.838, 8.989, 8.299], [5.655, 7.423, 8.687], [0.424, 0.44, 17.672], [0.878, 2.814, 15.62], [1.51, 3.802, 21.472], [5.662, 3.73, 17.79], [8.076, 0.307, 17.511], [3.949, 0.292, 21.522], [9.696, 0.156, 16.059], [1.36, 5.054, 13.309], [1.545, 2.055, 19.516], [8.802, 2.066, 15.913], [1.509, 0.301, 21.469], [6.762, 7.296, 21.473], [5.497, 0.162, 17.895], [5.386, 3.796, 19.999], [0.138, 3.798, 19.997], [8.055, 5.545, 21.097], [8.227, 7.166, 17.59], [7.113, 2.081, 17.244], [0.626, 8.891, 16.019], [1.847, 5.516, 17.343], [6.084, 8.747, 15.726], [3.952, 3.794, 21.523], [5.386, 0.294, 20.0], [9.199, 0.297, 21.525], [3.204, 9.317, 10.777], [1.547, 9.046, 19.515], [8.187, 3.889, 17.616], [9.202, 3.796, 21.522], [4.19, 3.119, 13.99], [0.456, 7.257, 17.926], [9.518, 2.049, 19.707], [8.318, 5.495, 15.494], [0.362, 5.616, 15.94], [8.053, 9.044, 21.098], [9.523, 9.05, 19.709], [4.27, 2.044, 19.709], [7.107, 8.994, 17.352], [2.99, 3.852, 17.649], [6.796, 5.547, 19.514], [9.521, 5.547, 19.704], [2.936, 7.24, 17.315], [4.461, 3.667, 16.061], [5.682, 7.273, 17.878], [9.658, 3.892, 16.221], [8.052, 2.046, 21.1], [4.271, 9.043, 19.707], [6.798, 9.041, 19.516], [6.761, 3.798, 21.47], [1.511, 7.295, 21.466], [1.176, 0.423, 12.728], [1.547, 5.543, 19.51], [9.782, 7.328, 16.308], [0.376, 3.812, 17.874], [4.272, 5.544, 19.707], [0.135, 0.3, 19.999], [2.953, 0.45, 17.976], [3.662, 9.54, 16.236], [5.55, 5.647, 15.801], [1.974, 9.098, 17.449], [1.788, 2.154, 17.454], [9.203, 7.294, 21.519], [7.303, 0.446, 13.743], [0.138, 7.296, 19.994], [5.39, 7.294, 20.0], [2.802, 5.544, 21.095], [2.801, 2.046, 21.098], [3.951, 7.294, 21.523], [6.945, 5.556, 17.394], [2.803, 9.043, 21.097], [6.795, 2.045, 19.517], [6.758, 0.295, 21.47], [4.556, 7.601, 16.022], [5.93, 1.891, 13.946], [6.845, 4.93, 14.196], [8.64, 8.971, 15.862], [2.99, 10.228, 13.197], [2.947, 4.902, 15.378], [3.22, 6.098, 13.355], [3.274, 1.825, 16.097], [3.456, 7.54, 14.435], [0.245, 0.429, 14.363], [2.142, 3.372, 14.192]]}, "run_times": ["melt and quench of 2 cells with the learned potential PET-MAD, 64 runs (154 atoms): 1,883 to 4,346 s each on 4 vCPUs (AMD EPYC, Intel Xeon).", "r²SCAN relaxation, 128 runs (154 atoms): 101 to 874 s each on 16 vCPUs (AMD EPYC, Intel Xeon).", "HSE06 single point, 4 runs (154 atoms): 328 to 434 s each on 16 vCPUs (AMD EPYC)."]}